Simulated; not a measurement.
{"formula": "RbFePdF6", "space_group": "P312", "property": "effective masses", "method": {"name": "r²SCAN+U without spin–orbit coupling or phonons, as the bare bands' conductivity masses, averaged over each edge's carriers at 300 K", "program": "The DFT code and BoltzTraP2 26.3.1"}, "notes": ["A carrier's mass is the harmonic mean over directions.", "The distance to the next band is the least at one k-point, among the states within 0.1 eV of the edge.", "A density-of-states mass is that of one band with both spins which would hold as many carriers.", "The moments are held in their order, which a real crystal may have lost at 300 K. Another order, even of nearly the same energy, can halve or double a heavy mass.", "Values are capped at 50 mₑ. A heavier mass is only rough, and the interpolation's noise can make it far too light.", "These masses can depend strongly on the U, and with the same U two codes differed by a quarter in one of our tests. Real carriers in such a crystal may hop as small polarons, which are left out.", "Coordinates of k are in the reciprocal axes of the conventional cell.", "The remaining notes are on the crystal's structure and ground state.", "r²SCAN+U can choose the wrong magnetic order, or give one to a crystal that really has none."], "caution": "Some of these results are doubtful; see the notes after them.", "values": {"electron_mass_mₑ": 24, "electron_masses_by_direction_mₑ": {"in the ab plane": 18, "along c": "over 50"}, "electron_density_of_states_mass_mₑ": 15, "effective_density_of_conduction_states_at_300_K_per_cm3": 1.5e+21, "conduction_bottom_at": "near k = (0.66, −0.33, 0.32)", "distance_to_the_next_conduction_band_of_its_spin_eV": 0.04, "distance_to_the_conduction_bottom_of_the_other_spin_eV": 0.29, "hole_mass_mₑ": 16, "hole_masses_by_direction_mₑ": {"in the ab plane": 11, "along c": "over 50"}, "hole_density_of_states_mass_mₑ": 12, "effective_density_of_valence_states_at_300_K_per_cm3": 1.1e+21, "valence_top_at": "near k = (0, 0, 0.17)", "distance_to_the_next_valence_band_of_its_spin_eV": 0.0, "distance_to_the_valence_top_of_the_other_spin_eV": 0.28}, "structure": {"cell": {"a": 5.565, "c": 5.942}, "sites": [["Rb", "1a", 0, 0, 0], ["Fe", "1d", "1/3", "2/3", 0.5], ["Pd", "1f", "2/3", "1/3", 0.5], ["F", "6l", 0.031, 0.3897, 0.6833]], "relaxed_in": "r²SCAN+U (U = 2.5 eV on Fe)", "starting_structure": "a calculated one from the Alexandria database"}, "ground_state": {"method": "r²SCAN+U", "program": "dft", "energy_above_hull_meV_per_atom": 37, "magnetic_order": "ferrimagnetic", "kind_of_order_is_decided_in_this_method": false}, "notes_on_the_results": {"notes": ["Electrons, whose edge lies at a point near k = (0.66, −0.33, 0.32): 17.8 mₑ in the ab plane and 78 along c, with a harmonic mean of 24.0. Their density-of-states mass, that of one band with both spins which would hold as many carriers as all their valleys do, is 15.3 mₑ. At the edge's own wavevector, the next band of its spin lies 0.13 eV higher. Among the states within 0.1 eV of the edge, that vertical distance falls to about 0.04 eV. The other spin's edge lies about 0.29 eV higher.", "Holes, whose edge lies at a point near k = (0, 0, 0.17): 10.8 mₑ in the ab plane and 220 along c, with a harmonic mean of 15.8. Their density-of-states mass, that of one band with both spins which would hold as many carriers as all their valleys do, is 12.1 mₑ. At the edge's own wavevector, the next band of its spin lies 0.01 eV lower. Among the states within 0.1 eV of the edge, that vertical distance falls to zero. The other spin's edge lies about 0.28 eV lower.", "The gap of these bands, 2.37 eV, is well under HSE06's, 4.15, but HSE06 can overstate the gaps of such compounds, so either may be the nearer.", "The remaining notes are on the crystal's structure and ground state.", "The magnetic order is undecided, since the lowest states are too close to rank with confidence.", "The crystal has moments on Pd, which has no U, and in our tests on such compounds the gap in r²SCAN+U was typically a third of HSE06's."], "on_the_method": {"known_error": "We have no test on magnets or on bands as narrow as its electrons' and holes', whose masses depend strongly on the functional and the U, and whose real carriers often hop as small polarons."}}, "run_times": {"this_property": ["r²SCAN+U single point with band energies, 4 runs (9 atoms, 294 k-points, spin-polarised): from 19 s (bands at 48 k-points) to 60 s (bands at 320 k-points) on 16 vCPUs (Intel Xeon), summing to 2.6 min.", "r²SCAN+U single point with band energies (9 atoms, 294 k-points, bands at 2 k-points, spin-polarised): 33 s on 4 vCPUs (Intel Xeon).", "BoltzTraP2, band interpolation and Boltzmann transport (9 atoms, 10 bands, 63 irreducible k-points): 7 s on 4 vCPUs (AMD EPYC).", "Together these used 44 vCPU-minutes."]}}